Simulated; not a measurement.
{"formula": "Bi7Ta3O18", "space_group": "C2/m", "property": "spin–orbit splittings at the band edges", "method": {"name": "r²SCAN with spin–orbit coupling", "program": "dft", "known_error": "In our tests on 11 semiconductors with no atom heavier than tellurium, r²SCAN's split-off energies were typically 5% under the measured ones (in Carrier and Wei, arXiv:cond-mat/0403409), while its gaps are usually too narrow, and its spin splittings have had only one test against measurement (Sakano et al., arXiv:1205.3005)."}, "notes": ["The bands, and so the gap, were made self-consistent with spin–orbit coupling, with no atom moved.", "The crystal has an inversion, which with time reversal keeps every level twofold, so no band's spins are split.", "Coordinates of k are in the reciprocal axes of the conventional cell.", "The remaining notes are on the crystal's structure and ground state.", "With spin–orbit coupling a gap in r²SCAN is usually too narrow, so it needn't be nearer the real one than the gap without."], "caution": "The crystal's structure or ground state is in some doubt; see the notes after the results.", "structure": {"cell": {"a": 32.29, "b": 7.612, "c": 6.66, "beta": 93.68}, "sites": [["Bi", "4i", 0.0514, 0, 0.1481], ["Bi", "4i", 0.1467, 0, 0.8189], ["Bi", "4i", 0.2482, 0, 0.5236], ["Bi", "4i", 0.3387, 0, 0.1873], ["Bi", "4i", 0.4441, 0, 0.9041], ["Bi", "8j", 0.1454, 0.2476, 0.3386], ["Ta", "4e", 0.25, 0.25, 0], ["Ta", "8j", 0.0563, 0.2498, 0.6154], ["O", "4h", 0, 0.2228, 0.5], ["O", "4i", 0.0686, 0, 0.5549], ["O", "4i", 0.1159, 0, 0.1639], ["O", "4i", 0.1689, 0, 0.5078], ["O", "4i", 0.2652, 0, 0.9594], ["O", "4i", 0.3169, 0, 0.5115], ["O", "4i", 0.3811, 0, 0.9289], ["O", "4i", 0.4516, 0, 0.3316], ["O", "8j", 0.0515, 0.1981, 0.8923], ["O", "8j", 0.0719, 0.2887, 0.3142], ["O", "8j", 0.1191, 0.2904, 0.642], ["O", "8j", 0.1902, 0.2038, 0.921], ["O", "8j", 0.2396, 0.2012, 0.2851]], "relaxed_in": "r²SCAN", "starting_structure": "a calculated one from the Materials Project"}, "values": {"r²SCAN_gap_without_the_coupling_eV": 2.86, "r²SCAN_gap_with_the_coupling_eV": 2.55, "valence_top_at": "Γ", "conduction_bottom_at": "near k = (0.98, 0.1, −0.5)", "valence_spin_splitting_meV": 0, "valence_spin_splitting_coefficient_α_eV_Å": 0, "conduction_spin_splitting_meV": 0, "conduction_spin_splitting_coefficient_α_eV_Å": 0}, "ground_state": {"method": "r²SCAN", "program": "dft", "energy_above_hull_meV_per_atom": 4, "magnetic_order": "none"}, "notes_on_the_results": {"notes": ["Without the coupling, neither edge is a threefold level that lies clear of the other bands, so no split-off energy is given.", "The remaining notes are on the crystal's structure and ground state.", "The ground state's band edges weren't searched for again with spin–orbit coupling, so its gap with that may be too wide.", "Without spin–orbit coupling, a wide gap in r²SCAN of an oxide of Bi is typically within about 10% of the measured edge of absorption."]}, "run_times": {"this_property": ["r²SCAN+SOC single point with band energies (56 atoms, 12 k-points, with a search for the band edges over many further k-points): 66 s on 16 vCPUs (AMD EPYC)."]}}